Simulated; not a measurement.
{"formula": "YMnF7", "space_group": "P2_1/c", "property": "altermagnetism and spin splitting", "method": {"name": "r²SCAN+U (U = 1.7 eV on Mn)", "program": "dft", "known_error": "Its classing of a given order agreed with a second analysis for all 137 antiferromagnets in our tests, so it is as sure as the calculated order and structure."}, "notes": ["These values belong to the calculated collinear order, which may well not be the real one, and another order would have others.", "The remaining notes are on the crystal's structure and ground state.", "In our tests on five chlorides and bromides, the gap in r²SCAN with a U was up to 1.5 eV too narrow. We have tested no fluoride, whose gap may be several eV too narrow.", "r²SCAN+U can choose the wrong magnetic order, or give one to a crystal that really has none."], "caution": "Some of these results are doubtful; see the notes after them.", "values": {"is_altermagnet": false, "largest_spin_moment_within_a_sphere_μB": 2.47, "best_other_order_less_best_altermagnet_meV_per_magnetic_atom": -0.4}, "structure": {"cell": {"a": 8.622, "b": 5.317, "c": 11.582, "beta": 117.95}, "sites": [["Y", "4e", 0.1889, 0.238, 0.2637], ["Mn", "4e", 0.2744, 0.7417, 0.043], ["F", "4e", 0.0351, 0.6061, 0.7261], ["F", "4e", 0.0385, 0.7402, 0.953], ["F", "4e", 0.2603, 0.5551, 0.1693], ["F", "4e", 0.2729, 0.0224, 0.1302], ["F", "4e", 0.2808, 0.0458, 0.4608], ["F", "4e", 0.2924, 0.5695, 0.4207], ["F", "4e", 0.4887, 0.2291, 0.3633]], "relaxed_in": "r²SCAN+U (U = 1.7 eV on Mn)", "starting_structure": "a guess, made by putting other elements into another crystal's structure, and relaxing or resizing it with learned potentials"}, "ground_state": {"method": "r²SCAN+U", "program": "dft", "energy_above_hull_meV_per_atom": 0, "magnetic_order": "antiferromagnetic", "kind_of_order_is_decided_in_this_method": false}, "notes_on_the_results": {"notes": ["In the calculated order, spins are opposed in all of the Mn–Mn pairs at 5.06 Å and in all at 5.14 Å. The real crystal's pattern can be another.", "It isn't an altermagnet, since an inversion takes one spin's atoms to the other's, which makes the two spins' bands the same at every k-point. Of the orders that were searched, the best altermagnet lies within 0.5 meV per Mn of it, which is too close to rank. That compares the best order of each sort on the structure and k-points of the search's rougher runs, and so leaves out what each gains by relaxing.", "The remaining notes are on the crystal's structure and ground state.", "The magnetic order is undecided, since the lowest states are too close to rank with confidence.", "The gap depends on the order: in r²SCAN+U and on the same k-points, another state, with a net moment of 1.5 μB per formula unit, has a gap that is 0.09 eV narrower."]}}